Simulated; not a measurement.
{"material": "amorphous SiO₂/largely crystalline HfO₂ with an oxide layer of 50% Na and 50% Zr", "family": "dipole layers between amorphous silica and largely crystalline hafnia", "design": {"dopant": "Zr", "codopant": "Na", "share": 50}, "added_cations_1e14_per_cm2": {"Na": 3.63, "Zr": 3.63}, "method": "Learned potentials made this structure. NEP89 quenched the two films, and PET-MAD relaxed them, and then, with every mass set to 25 u, melted the middle of the stack at 5000 K, held it at 3200 K for 4.5 ps, cooled it to 1400 K in 9 ps and then to 100 K, and relaxed it. r²SCAN at 500 eV (PAW, Γ point, dipole correction) then relaxed it for up to 12 steps, towards 0.12 eV/Å. Atoms tagged 0 stayed where the potentials put them, and those tagged 2 moved as one body. The undoped stacks' and crystalline oxides' values were calculated beforehand in the DFT code, with the same PAW files. A threshold shift is the vacuum step of a blank, which is the same stack with a layer of HfO₂, less this stack's.", "check_against_measurements": "This method missed its check: for six elements, differences between mean shifts were 0.32 V off, where 0.25 was allowed and predicting no change gives 0.44. That supports a large change's direction, and not its size. The other quantities are unchecked. No measured shift was compared for Na. No measured shift was compared for Zr.", "limits": "There is no silicon channel, gate metal or fixed charge, and the layer was put at the interface by hand. The potentials have no explicit long-range electrostatics. PET-MAD's energies favour large dipoles more than r²SCAN's do, so it probably exaggerates differences between layers. The slab's free faces can set its gap. The melt's height is fixed by an assumed volume for each oxide, which the added thickness mostly repeats.", "note": "This is one small glass. Its step scatters from glass to glass by 0.6 to 1.2 V, depending on the layer, so only the mean of many is a prediction. A state's shares are as the DFT code divides it among the atoms, and another division would give other shares.", "zero_of_the_shifts": "The blank only adds HfO₂ to HfO₂, which should shift nothing, yet its vacuum step lies 0.26 ± 0.05 V from that of the stack with no layer, for an unknown cause. So the zero of these shifts is unsure by about that much, and those from the blank were mostly more negative than the measured ones.", "threshold_shift_of_all_cells_V": {"mean": -0.966, "standard_error": 0.083, "cells": 127, "mean_from_the_stack_with_no_layer": -0.701}, "r2SCAN": {"vacuum_step_hafnia_less_silica_eV": -0.509, "slab_gap_eV": 4.133, "highest_filled_state_shares": {"O": 0.95, "Si": 0.0, "Hf": 0.05, "Zr": 0.0, "Na": 0.0}, "lowest_empty_state_shares": {"O": 0.41, "Si": 0.0, "Hf": 0.58, "Zr": 0.0, "Na": 0.0}, "threshold_shift_V": -0.906, "largest_force_left_eV_per_angstrom": 0.087, "dopants": {"Na": {"effective_coordination_number": 4.57, "oxygen_bond_angstrom": 2.428, "share_of_its_oxygens_on_Si": 0.45, "share_of_its_oxygens_on_Hf": 0.65}, "Zr": {"effective_coordination_number": 5.07, "oxygen_bond_angstrom": 2.066, "share_of_its_oxygens_on_Si": 0.24, "share_of_its_oxygens_on_Hf": 0.76}}, "Si_O_Si_bridges": 45, "oxygens_on_one_Si": 6, "O_O_bonds": 0}, "structure_from_the_learned_potentials": {"cell_angstrom": [10.5, 10.5, 29.0], "elements": "O O O O O Si Si O Si Si Si O Si Si O O O Si O Si Si O O Si Si Si O O O O O Si O O O O O O O O Si O O O Si O O O O O O O O Si O O O Si Si O Si Si Si O Si O Si O O O O O Hf O O O Hf O Hf O O O O O O O Hf O O O Hf Hf O O O O Hf O O O O O O Hf Hf O Hf O Hf O O Hf O O Hf Hf O O Hf O Hf O Hf O Hf O Hf O O Hf O Hf O O Hf O O O O O O O Hf Hf Zr O O Na Zr O O O Na Na O Na O Zr Zr O O O", "tags": "101011000000111100101101001100010011001110100001010111001011010010110110211222221212112212212221212111111112222111222112211211122212121221211211111111111111111111", "positions_angstrom": [[10.075, 7.626, 11.0], [6.463, 9.793, 5.468], [8.436, 6.173, 12.419], [7.145, 3.904, 5.848], [4.799, 3.354, 14.089], [9.331, 0.84, 9.228], [5.062, 9.721, 6.306], [4.737, 3.018, 6.392], [2.286, 0.317, 6.385], [1.471, 7.931, 7.654], [6.609, 5.971, 8.741], [3.157, 4.156, 8.121], [1.969, 4.878, 12.182], [9.794, 6.124, 11.553], [1.313, 8.193, 9.237], [6.527, 2.148, 12.455], [5.326, 6.929, 8.366], [5.747, 4.28, 6.583], [1.414, 3.446, 12.709], [3.699, 2.698, 7.581], [0.496, 8.851, 10.453], [4.534, 3.162, 11.294], [3.79, 0.089, 5.749], [5.479, 3.359, 12.623], [8.681, 3.822, 6.416], [6.807, 9.943, 8.735], [10.047, 10.132, 10.056], [4.139, 8.735, 11.362], [4.597, 8.189, 6.196], [6.177, 4.528, 8.134], [0.676, 4.201, 8.76], [3.83, 2.054, 10.331], [8.748, 3.639, 8.036], [8.982, 10.395, 5.528], [0.542, 5.731, 12.539], [6.854, 5.832, 10.295], [1.889, 9.407, 7.097], [8.011, 6.479, 8.02], [9.706, 2.27, 9.969], [7.702, 0.71, 9.256], [2.132, 4.089, 9.381], [4.516, 2.015, 8.8], [8.123, 2.354, 16.234], [9.978, 0.842, 7.745], [9.97, 1.032, 6.129], [5.452, 10.163, 7.845], [8.366, 7.775, 5.705], [2.312, 2.606, 10.042], [2.732, 6.909, 7.402], [1.556, 9.485, 11.514], [0.962, 0.732, 5.521], [3.163, 9.946, 13.565], [3.586, 0.697, 11.164], [3.103, 9.832, 11.971], [9.45, 2.54, 5.769], [2.49, 1.681, 7.259], [6.2, 7.454, 12.197], [7.912, 9.303, 6.046], [5.751, 8.806, 11.45], [6.453, 8.994, 9.992], [9.066, 6.73, 6.76], [6.912, 6.056, 11.883], [4.341, 6.862, 7.057], [4.889, 5.607, 6.152], [7.073, 0.729, 13.018], [9.337, 5.275, 6.078], [9.724, 3.788, 9.32], [6.229, 10.056, 12.329], [0.046, 7.358, 7.09], [2.27, 5.141, 10.597], [9.499, 4.935, 10.45], [7.828, 9.237, 7.68], [9.574, 9.422, 21.992], [1.356, 6.38, 18.674], [1.274, 8.992, 15.867], [0.187, 0.672, 21.713], [6.906, 7.672, 23.084], [5.754, 2.422, 23.523], [4.315, 2.42, 22.003], [2.946, 9.414, 23.465], [4.12, 6.357, 19.483], [0.502, 5.923, 23.529], [5.495, 0.438, 17.893], [5.755, 5.926, 23.523], [7.271, 2.785, 19.313], [7.974, 0.535, 18.194], [6.906, 4.173, 23.089], [2.945, 5.917, 23.477], [9.67, 9.49, 19.872], [0.188, 4.17, 21.716], [9.571, 2.422, 21.995], [5.261, 6.909, 17.83], [2.909, 0.671, 21.518], [5.435, 4.17, 21.707], [2.946, 2.413, 23.482], [2.329, 3.901, 15.771], [9.573, 5.922, 21.991], [1.616, 9.605, 18.728], [0.502, 2.42, 23.532], [9.837, 2.234, 19.933], [4.638, 1.884, 19.817], [2.041, 1.868, 18.972], [0.287, 3.635, 17.785], [0.357, 4.024, 14.438], [7.611, 4.772, 19.592], [9.264, 5.919, 19.856], [10.378, 9.381, 17.073], [5.436, 7.668, 21.697], [4.317, 5.918, 22.002], [2.912, 7.658, 21.517], [8.193, 2.426, 23.461], [8.05, 8.106, 19.339], [6.807, 8.286, 17.508], [5.254, 5.447, 16.482], [1.654, 7.668, 23.102], [1.653, 4.167, 23.108], [8.162, 4.172, 21.504], [9.465, 7.718, 17.731], [8.898, 2.433, 18.042], [8.162, 0.676, 21.503], [6.903, 0.673, 23.086], [6.681, 6.456, 19.284], [3.616, 0.513, 18.714], [8.193, 9.423, 23.453], [0.545, 0.612, 19.618], [10.499, 0.944, 17.614], [6.542, 0.846, 19.637], [2.91, 4.16, 21.524], [0.503, 9.42, 23.53], [4.319, 9.419, 21.995], [9.131, 3.355, 13.978], [1.655, 0.668, 23.104], [3.975, 9.409, 19.907], [0.19, 7.673, 21.708], [1.607, 2.28, 16.895], [5.755, 9.422, 23.516], [8.194, 5.926, 23.456], [6.793, 9.408, 20.008], [8.164, 7.67, 21.501], [6.872, 0.734, 14.638], [5.148, 9.49, 15.619], [5.433, 0.672, 21.701], [2.676, 7.769, 19.309], [6.797, 10.098, 16.547], [3.269, 8.838, 15.427], [3.462, 6.976, 15.038], [8.911, 10.023, 15.85], [4.441, 1.185, 14.846], [9.052, 1.407, 14.805], [10.392, 5.504, 15.695], [3.661, 8.116, 17.538], [3.167, 5.345, 13.09], [7.443, 4.412, 15.541], [1.732, 4.161, 19.651], [0.505, 2.059, 15.187], [0.371, 1.549, 11.868], [8.401, 4.569, 17.793], [10.248, 5.705, 17.667], [3.828, 5.017, 15.014], [8.688, 0.707, 12.878], [6.22, 4.812, 12.611], [3.036, 0.897, 16.73]]}, "structure_after_r2SCAN": {"cell_angstrom": [10.5, 10.5, 29.0], "elements": "O O O O O Si Si O Si Si Si O Si Si O O O Si O Si Si O O Si Si Si O O O O O Si O O O O O O O O Si O O O Si O O O O O O O O Si O O O Si Si O Si Si Si O Si O Si O O O O O Hf O O O Hf O Hf O O O O O O O Hf O O O Hf Hf O O O O Hf O O O O O O Hf Hf O Hf O Hf O O Hf O O Hf Hf O O Hf O Hf O Hf O Hf O Hf O O Hf O Hf O O Hf O O O O O O O Hf Hf Zr O O Na Zr O O O Na Na O Na O Zr Zr O O O", "tags": "101011000000111100101101001100010011001110100001010111001011010010110110211222221212112212212221212111111112222111222112211211122212121221211211111111111111111111", "positions_angstrom": [[10.058, 7.659, 10.974], [6.463, 9.793, 5.468], [8.457, 6.201, 12.405], [7.145, 3.904, 5.848], [4.808, 3.35, 14.018], [9.326, 0.854, 9.228], [5.062, 9.721, 6.306], [4.737, 3.018, 6.392], [2.286, 0.317, 6.385], [1.471, 7.931, 7.654], [6.609, 5.971, 8.741], [3.157, 4.156, 8.121], [2.027, 4.96, 12.122], [9.811, 6.154, 11.535], [1.311, 8.2, 9.229], [6.561, 2.195, 12.339], [5.326, 6.929, 8.366], [5.747, 4.28, 6.583], [1.49, 3.516, 12.623], [3.699, 2.698, 7.581], [0.493, 8.871, 10.437], [4.542, 3.216, 11.247], [3.79, 0.089, 5.749], [5.501, 3.389, 12.567], [8.681, 3.822, 6.416], [6.807, 9.943, 8.735], [10.047, 10.146, 10.036], [4.149, 8.757, 11.311], [4.597, 8.189, 6.196], [6.177, 4.528, 8.134], [0.676, 4.201, 8.76], [3.834, 2.082, 10.324], [8.748, 3.639, 8.036], [8.982, 10.395, 5.528], [0.592, 5.792, 12.478], [6.863, 5.848, 10.291], [1.889, 9.407, 7.097], [8.011, 6.479, 8.02], [9.703, 2.283, 9.965], [7.695, 0.72, 9.242], [2.135, 4.107, 9.373], [4.516, 2.015, 8.8], [8.209, 2.411, 16.088], [9.978, 0.842, 7.745], [9.97, 1.032, 6.129], [5.452, 10.163, 7.845], [8.366, 7.775, 5.705], [2.313, 2.627, 10.035], [2.732, 6.909, 7.402], [1.569, 9.51, 11.474], [0.962, 0.732, 5.521], [3.184, 9.984, 13.51], [3.597, 0.724, 11.14], [3.117, 9.855, 11.928], [9.45, 2.54, 5.769], [2.49, 1.681, 7.259], [6.218, 7.486, 12.189], [7.912, 9.303, 6.046], [5.76, 8.826, 11.428], [6.471, 8.972, 9.971], [9.066, 6.73, 6.76], [6.932, 6.088, 11.877], [4.341, 6.862, 7.057], [4.889, 5.607, 6.152], [7.109, 0.78, 12.91], [9.337, 5.275, 6.078], [9.724, 3.801, 9.322], [6.225, 10.108, 12.264], [0.046, 7.358, 7.09], [2.309, 5.202, 10.531], [9.5, 4.964, 10.433], [7.828, 9.237, 7.68], [9.647, 9.482, 21.842], [1.44, 6.411, 18.515], [1.316, 9.0, 15.767], [0.26, 0.732, 21.562], [6.979, 7.732, 22.933], [5.827, 2.482, 23.372], [4.388, 2.48, 21.852], [3.019, 9.474, 23.314], [4.197, 6.413, 19.343], [0.575, 5.982, 23.378], [5.572, 0.489, 17.751], [5.828, 5.985, 23.372], [7.369, 2.832, 19.186], [8.048, 0.581, 18.052], [6.98, 4.233, 22.938], [3.018, 5.977, 23.326], [9.746, 9.547, 19.72], [0.261, 4.23, 21.565], [9.644, 2.482, 21.845], [5.34, 6.968, 17.705], [2.982, 0.73, 21.367], [5.508, 4.23, 21.556], [3.019, 2.473, 23.331], [2.394, 3.931, 15.655], [9.646, 5.982, 21.841], [1.68, 9.634, 18.603], [0.576, 2.48, 23.382], [9.939, 2.299, 19.78], [4.718, 1.932, 19.661], [2.127, 1.907, 18.814], [0.354, 3.668, 17.603], [0.434, 4.044, 14.357], [7.686, 4.824, 19.444], [9.342, 5.957, 19.707], [10.438, 9.418, 16.966], [5.509, 7.728, 21.547], [4.39, 5.978, 21.852], [2.985, 7.718, 21.366], [8.266, 2.486, 23.31], [8.117, 8.165, 19.2], [6.883, 8.345, 17.386], [5.334, 5.502, 16.363], [1.728, 7.728, 22.951], [1.726, 4.227, 22.958], [8.235, 4.232, 21.353], [9.524, 7.751, 17.594], [8.976, 2.481, 17.903], [8.235, 0.736, 21.353], [6.976, 0.733, 22.935], [6.756, 6.507, 19.144], [3.701, 0.547, 18.566], [8.266, 9.483, 23.303], [0.628, 0.661, 19.485], [10.568, 0.988, 17.494], [6.617, 0.907, 19.502], [2.983, 4.22, 21.374], [0.576, 9.48, 23.379], [4.392, 9.478, 21.844], [9.232, 3.374, 13.818], [1.728, 0.728, 22.953], [4.055, 9.461, 19.761], [0.263, 7.733, 21.557], [1.68, 2.288, 16.76], [5.828, 9.482, 23.365], [8.267, 5.986, 23.305], [6.875, 9.469, 19.871], [8.237, 7.73, 21.35], [6.924, 0.804, 14.527], [5.223, 9.509, 15.496], [5.506, 0.732, 21.55], [2.742, 7.812, 19.18], [6.87, 10.144, 16.42], [3.324, 8.882, 15.367], [3.493, 7.018, 14.957], [8.981, 10.074, 15.726], [4.497, 1.194, 14.74], [9.111, 1.441, 14.67], [10.43, 5.555, 15.547], [3.739, 8.174, 17.427], [3.245, 5.424, 13.0], [7.56, 4.487, 15.411], [1.745, 4.17, 19.522], [0.574, 2.057, 15.055], [0.451, 1.603, 11.82], [8.476, 4.614, 17.649], [10.314, 5.756, 17.523], [3.895, 5.068, 14.932], [8.719, 0.728, 12.742], [6.239, 4.845, 12.602], [3.081, 0.87, 16.578]]}, "run_times": ["melt and quench of 2 cells with the learned potential PET-MAD, 64 runs (162 atoms): 2,088 to 6,656 s each on 4 vCPUs (AMD EPYC, Intel Xeon).", "r²SCAN relaxation, 127 runs (162 atoms): 109 to 982 s each on 16 vCPUs (AMD EPYC, Intel Xeon).", "HSE06 single point, 4 runs (162 atoms): 477 to 1,001 s each on 16 vCPUs (AMD EPYC, Intel Xeon)."]}